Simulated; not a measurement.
{"formula": "(O2)FeF6", "space_group": "P-1", "property": "Mössbauer parameters", "of": {"nucleus": "57Fe"}, "method": {"name": "r²SCAN+rVV10", "program": "dft", "known_error": ""}, "notes": ["The parameters are for atoms at rest. Velocities are for the γ ray of 14.41 keV. The splitting has the sign of eQVzz, for the excited level's tabulated quadrupole moment Q of +160 mb (Stone, IAEA, INDC(NDS)-0833, 2021).", "The isomer shift is against α-iron, at room temperature, from the density at the nucleus by a straight line that is fitted to the measured shifts of 37 sites. It puts iron(III) oxides about 0.1 mm/s too high, and high-spin iron(II) salts as much too low. A negative field opposes the moment. The field isn't given as a value for a crystal with a gap, or with O, S, F, Cl or Br, since in high-spin iron(III) salts the functional gives only about 55% of the measured one, and in high-spin iron(II) salts the orbital and dipolar parts, which are left out, can cancel most of it.", "The gradients are those of the magnetic state, whose order, uneven filling of the orbitals or slight distortion can give a site a gradient or an asymmetry that the structure's symmetry forbids.", "The remaining notes are on the crystal's structure and ground state.", "Without a U, the gap in r²SCAN+rVV10 of a compound with moments on an open d shell can be several times too narrow.", "r²SCAN+rVV10 can choose the wrong magnetic order, or give one to a crystal that really has none."], "caution": "The crystal's structure or ground state is in some doubt; see the notes after the results.", "structure": {"cell": {"a": 4.883, "b": 4.933, "c": 4.816, "alpha": 73.91, "beta": 97.71, "gamma": 77.62}, "sites": [["Fe", "1a", 0, 0, 0], ["O", "2i", 0.4841, 0.4155, 0.4443], ["F", "2i", 0.0809, 0.2001, 0.6788], ["F", "2i", 0.3047, 0.0361, 0.2104], ["F", "2i", 0.2091, 0.6743, 0.9726]], "relaxed_in": "r²SCAN+rVV10", "starting_structure": "a calculated one, made by putting other elements into a structure from the Materials Project or the Crystallography Open Database and relaxing it with the learned potential PET-OMat"}, "values": {"sites": {"Fe": {"isomer_shift_mm_per_s": -0.46, "quadrupole_splitting_mm_per_s": -0.39, "Vzz_1e21_V_per_m2": -2.32, "asymmetry": 0.22, "Vzz_axis": "towards a neighbouring F", "contact_hyperfine_field_T": null, "spin_moment_in_atomic_sphere_μB": 2.27}}}, "ground_state": {"method": "r²SCAN+rVV10", "program": "dft", "energy_above_hull_meV_per_atom": 0, "magnetic_order": "antiferromagnetic"}, "notes_on_the_results": {"notes": ["At Fe the calculation gives a contact hyperfine field of −13.8 T.", "By Löwdin's projections, Fe's d orbitals hold 5.69 electrons, and dxy + dx²−y² − (dxz + dyz)/2 − dz² is −0.02, with z along the axis of Vzz. These counts move charge from anions to cations, so they compare only between sites with like neighbours, and to about 0.03 electron. A positive imbalance makes Vzz more positive, but uneven p orbitals, which aren't counted, often outweigh it.", "The remaining notes are on the crystal's structure and ground state.", "The crystal's relaxation moved far from the starting structure."]}, "run_times": {"this_property": ["r²SCAN+rVV10 single point with electric field gradients (18 atoms, 192 k-points, spin-polarised): 1.9 min on 4 vCPUs (Intel Xeon).", "r²SCAN+rVV10 single point (18 atoms, 192 k-points, spin-polarised): 3.1 min on 4 vCPUs (Intel Xeon).", "Together these used 20 vCPU-minutes."]}}